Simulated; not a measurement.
{"material": "amorphous Be₀.₇Ga₀.₃O₁.₁₅ on GaN", "family": "amorphous insulators on GaN and silicon carbide", "design": {"channel": "GaN", "host": "Be", "guest": "Ga", "share": 0.3, "nitrogen": 0}, "what": "one cell of amorphous Be₀.₇Ga₀.₃O₁.₁₅", "formula": "Be46Ga20O76", "method": "Quenched from the melt with the learned potential PET-MAD, which also gave the vibrations, and relaxed with its cell in r²SCAN (our DFT code). The gap with vibrations is from one snapshot, so its difference from the gap at rest is noisy. A gap is at Γ. It passes over one filled level for every 20 anions, and up to as many empty ones that are spread over fewer than ten atoms. The optical permittivity is from r²SCAN in VASP.", "check_against_measurements": {"summary": "Barriers for holes were compared with 18 photoemission values from three groups, mostly of simple oxides on GaN. A change of insulator within one group's values was 0.63 eV off, against 1.03 eV for predicting no change, but among the metal oxides alone it was hardly better than predicting no change. Barriers for electrons failed the same check (1.6 eV off, no better than no change), and oxynitrides, the interface's own dipole and the other properties are unchecked.", "properties": {"barrier for holes": {"bar": "missed, with an error in a change of 0.63 eV, where 0.5 was allowed and predicting no change gives 1.03", "least_change_taken_as_resolved": "0.65 eV"}}, "failed": {"barrier for electrons": "an error in a change of 1.63 eV, against a bar of 0.50 and 1.60 for predicting no change"}}, "known_limit": "Against 12 measured cases on GaN and SiC, ten of this method's conduction edges were within about 0.8 eV, as often high as low. MgO's was about 3 eV too low, and that of an oxide of Al and Ti 1.5 eV too high. So a change in the barrier for electrons between insulators was no better than predicting none.", "caveats": ["By our own rule, a cell is partly crystallised if its cations' strongest Bragg peak is over half a perfect crystal's. Glassy ones have 0.15 to 0.4 of it, and some lie between.", "The hybrid's gaps of these glasses can miss those of real films by about 2 eV either way. Silica's is 9.9 eV against a measured 8.9 (Afanas'ev and Stesmans, 2000), and MgO's barriers on GaN are 2.3 eV for holes and 0.1 for electrons, against a measured 1.2 and 2.8 (Supardan and colleagues, 2019)."], "quench_ps": 15.3, "partly_crystallised": false, "density_g_cm3": 3.423, "optical_permittivity_zz": 2.856, "gap_ev": {"r2scan": 4.006, "hse06": 5.186, "dielectric_dependent_pbe0": 6.947, "dielectric_dependent_pbe0_with_vibrations": 6.653}, "cations": {"Be": {"anions_around": 3.5, "median_bond_angstrom": 1.601}, "Ga": {"anions_around": 4.3, "median_bond_angstrom": 1.859}}, "largest_force_left_ev_angstrom": 0.04, "structure_from_learned_potential": {"lattice_angstrom": [[11.458, 0.0, 0.0], [0.0, 11.458, 0.0], [0.0, 0.0, 11.458]], "sites_fractional": [["O", 0.9615, 0.9121, 0.5181], ["Be", 0.5992, 0.129, 0.694], ["O", 0.3381, 0.0473, 0.4702], ["O", 0.4827, 0.0733, 0.1411], ["O", 0.3994, 0.5994, 0.5383], ["O", 0.7802, 0.7785, 0.5764], ["O", 0.9325, 0.5875, 0.6048], ["Be", 0.2318, 0.5646, 0.017], ["O", 0.3735, 0.9598, 0.7033], ["O", 0.8511, 0.3781, 0.6071], ["O", 0.6703, 0.6739, 0.1725], ["O", 0.811, 0.0521, 0.9301], ["O", 0.8469, 0.3221, 0.231], ["Ga", 0.0902, 0.7884, 0.277], ["O", 0.7882, 0.8611, 0.3667], ["O", 0.0131, 0.6837, 0.3757], ["Ga", 0.1077, 0.9652, 0.4744], ["O", 0.7066, 0.4596, 0.059], ["Be", 0.1413, 0.6551, 0.4417], ["O", 0.9387, 0.9874, 0.7467], ["O", 0.3026, 0.393, 0.2744], ["Be", 0.9631, 0.5926, 0.9147], ["Be", 0.8171, 0.6617, 0.6217], ["O", 0.602, 0.6164, 0.8985], ["O", 0.5929, 0.0463, 0.7996], ["Be", 0.428, 0.83, 0.7301], ["Be", 0.6815, 0.8064, 0.6663], ["Be", 0.4063, 0.1354, 0.0469], ["Be", 0.4862, 0.9384, 0.1784], ["Be", 0.4709, 0.9918, 0.8347], ["O", 0.4909, 0.822, 0.0985], ["Ga", 0.7613, 0.3933, 0.3474], ["Be", 0.5524, 0.3055, 0.4165], ["Be", 0.2622, 0.6569, 0.8065], ["O", 0.7352, 0.8423, 0.7852], ["O", 0.191, 0.5276, 0.418], ["O", 0.4955, 0.4728, 0.0991], ["O", 0.4097, 0.649, 0.2747], ["Be", 0.5243, 0.1837, 0.2168], ["O", 0.9877, 0.8864, 0.9457], ["O", 0.3687, 0.3167, 0.7584], ["Be", 0.9364, 0.589, 0.3217], ["Ga", 0.0071, 0.2945, 0.2261], ["Be", 0.9981, 0.9358, 0.6446], ["Be", 0.1947, 0.3391, 0.0083], ["Ga", 0.4976, 0.7237, 0.5166], ["Ga", 0.4335, 0.2768, 0.6163], ["O", 0.9931, 0.1396, 0.2846], ["O", 0.9769, 0.514, 0.8081], ["O", 0.6218, 0.4561, 0.2911], ["O", 0.1456, 0.9189, 0.632], ["Be", 0.5969, 0.4021, 0.1608], ["Be", 0.1179, 0.168, 0.0401], ["O", 0.4673, 0.8549, 0.861], ["Be", 0.6033, 0.5799, 0.7663], ["Be", 0.3579, 0.1701, 0.3923], ["Be", 0.6292, 0.3446, 0.8152], ["O", 0.8092, 0.2622, 0.0212], ["Be", 0.3804, 0.9449, 0.3984], ["O", 0.2236, 0.7296, 0.3442], ["O", 0.7557, 0.3845, 0.8405], ["Ga", 0.2155, 0.3727, 0.4092], ["Ga", 0.793, 0.593, 0.1039], ["Be", 0.8968, 0.4814, 0.5282], ["O", 0.1349, 0.2939, 0.1278], ["O", 0.3718, 0.2615, 0.0923], ["O", 0.61, 0.6984, 0.4015], ["Ga", 0.7125, 0.7344, 0.9014], ["O", 0.9306, 0.5709, 0.1855], ["O", 0.1657, 0.239, 0.9244], ["O", 0.2063, 0.0663, 0.0759], ["O", 0.4833, 0.2117, 0.3469], ["Be", 0.4699, 0.4972, 0.5842], ["Be", 0.3945, 0.3925, 0.0538], ["Be", 0.3941, 0.042, 0.5992], ["Be", 0.5752, 0.4988, 0.9846], ["O", 0.0747, 0.6152, 0.982], ["O", 0.1207, 0.7357, 0.7925], ["Ga", 0.8386, 0.4746, 0.7401], ["Be", 0.0546, 0.6252, 0.1218], ["O", 0.3637, 0.923, 0.263], ["Ga", 0.763, 0.0093, 0.7818], ["O", 0.2476, 0.8605, 0.0045], ["Ga", 0.8526, 0.9245, 0.0214], ["Be", 0.0542, 0.1848, 0.3935], ["Ga", 0.2405, 0.0242, 0.2244], ["Be", 0.3528, 0.7697, 0.3258], ["O", 0.8523, 0.9838, 0.173], ["O", 0.4929, 0.3854, 0.5133], ["O", 0.3207, 0.7426, 0.7078], ["O", 0.1587, 0.6888, 0.5742], ["Ga", 0.739, 0.2597, 0.5975], ["Be", 0.2132, 0.1679, 0.5606], ["Be", 0.2311, 0.9956, 0.7222], ["Ga", 0.5618, 0.605, 0.2727], ["O", 0.1629, 0.9981, 0.8452], ["O", 0.7234, 0.8313, 0.0286], ["O", 0.6911, 0.288, 0.4451], ["Ga", 0.2752, 0.5577, 0.276], ["Be", 0.765, 0.3731, 0.9712], ["Ga", 0.1093, 0.7809, 0.9703], ["O", 0.6259, 0.2663, 0.1715], ["Be", 0.4444, 0.42, 0.8041], ["O", 0.842, 0.6393, 0.9551], ["Be", 0.8741, 0.1537, 0.9876], ["O", 0.1249, 0.9432, 0.3162], ["O", 0.5498, 0.7857, 0.6528], ["Be", 0.9516, 0.0734, 0.179], ["Ga", 0.3905, 0.7845, 0.9805], ["O", 0.1028, 0.1233, 0.4988], ["O", 0.2469, 0.1305, 0.6829], ["O", 0.5033, 0.5062, 0.7151], ["O", 0.7295, 0.5949, 0.7048], ["O", 0.2319, 0.5456, 0.722], ["Be", 0.6669, 0.8073, 0.345], ["O", 0.3087, 0.6511, 0.9366], ["Be", 0.2391, 0.9915, 0.9617], ["O", 0.9859, 0.1276, 0.0586], ["O", 0.493, 0.1306, 0.6039], ["Be", 0.0289, 0.9699, 0.846], ["Be", 0.7625, 0.9325, 0.2576], ["O", 0.6111, 0.2796, 0.7012], ["O", 0.6277, 0.8957, 0.2405], ["O", 0.0442, 0.7666, 0.1314], ["Be", 0.8491, 0.8487, 0.4835], ["Ga", 0.2837, 0.194, 0.8279], ["Ga", 0.0777, 0.597, 0.7006], ["O", 0.0648, 0.3199, 0.3796], ["O", 0.8649, 0.5021, 0.4015], ["O", 0.2642, 0.1694, 0.2891], ["O", 0.2795, 0.4382, 0.9951], ["O", 0.4083, 0.8263, 0.4405], ["O", 0.1849, 0.5811, 0.1494], ["O", 0.7387, 0.107, 0.6472], ["Be", 0.1866, 0.7874, 0.6724], ["O", 0.5353, 0.3916, 0.9004], ["Be", 0.6254, 0.8043, 0.1254], ["Be", 0.7556, 0.2706, 0.1425], ["Be", 0.2802, 0.2775, 0.1993], ["O", 0.3739, 0.0821, 0.9175], ["Be", 0.2893, 0.63, 0.6213], ["O", 0.2923, 0.2656, 0.5047]]}, "structure_after_r2scan": {"lattice_angstrom": [[10.792, 0.149, 0.209], [0.149, 11.736, 0.032], [0.209, 0.032, 11.594]], "sites_fractional": [["O", 0.9819, 0.898, 0.5109], ["Be", 0.6006, 0.1293, 0.6928], ["O", 0.3217, 0.0343, 0.4721], ["O", 0.482, 0.081, 0.1398], ["O", 0.4351, 0.5944, 0.5486], ["O", 0.8045, 0.7675, 0.5714], ["O", 0.9584, 0.5736, 0.595], ["Be", 0.2304, 0.5614, 0.0059], ["O", 0.3805, 0.956, 0.7075], ["O", 0.8582, 0.3794, 0.6083], ["O", 0.6754, 0.6796, 0.1662], ["O", 0.8217, 0.0566, 0.924], ["O", 0.8366, 0.3405, 0.2175], ["Ga", 0.0686, 0.7995, 0.2954], ["O", 0.779, 0.8936, 0.384], ["O", 0.943, 0.7222, 0.3708], ["Ga", 0.126, 0.9732, 0.4719], ["O", 0.6893, 0.4654, 0.0626], ["Be", 0.193, 0.6424, 0.4478], ["O", 0.9454, 0.9748, 0.7402], ["O", 0.3183, 0.3702, 0.2706], ["Be", 0.9737, 0.5933, 0.9115], ["Be", 0.8406, 0.6551, 0.6194], ["O", 0.5973, 0.6219, 0.9014], ["O", 0.5967, 0.0443, 0.7947], ["Be", 0.4457, 0.8301, 0.7307], ["Be", 0.7062, 0.8053, 0.6636], ["Be", 0.4101, 0.1363, 0.0374], ["Be", 0.4871, 0.9429, 0.179], ["Be", 0.4735, 0.987, 0.8315], ["O", 0.4896, 0.828, 0.1003], ["Ga", 0.7537, 0.3992, 0.3473], ["Be", 0.5502, 0.2829, 0.4309], ["Be", 0.2688, 0.6668, 0.8145], ["O", 0.7497, 0.8418, 0.7828], ["O", 0.212, 0.5254, 0.3962], ["O", 0.4606, 0.4797, 0.1064], ["O", 0.4097, 0.6507, 0.2785], ["Be", 0.5227, 0.1824, 0.2251], ["O", 0.9909, 0.8851, 0.9496], ["O", 0.331, 0.3098, 0.7611], ["Be", 0.9097, 0.6053, 0.3234], ["Ga", 0.0004, 0.298, 0.2266], ["Be", 0.0056, 0.9174, 0.6374], ["Be", 0.2195, 0.3202, 0.0078], ["Ga", 0.5146, 0.7279, 0.5213], ["Ga", 0.4299, 0.2759, 0.6312], ["O", 0.9744, 0.1511, 0.2914], ["O", 0.9944, 0.5092, 0.8096], ["O", 0.6127, 0.472, 0.2921], ["O", 0.1589, 0.9047, 0.6342], ["Be", 0.5731, 0.4166, 0.1718], ["Be", 0.1053, 0.1727, 0.0434], ["O", 0.4842, 0.8525, 0.8597], ["Be", 0.6225, 0.5773, 0.7739], ["Be", 0.3483, 0.1621, 0.3952], ["Be", 0.5942, 0.3809, 0.7905], ["O", 0.7662, 0.2634, 0.0087], ["Be", 0.3811, 0.9378, 0.3988], ["O", 0.2076, 0.7437, 0.3643], ["O", 0.7371, 0.3968, 0.8301], ["Ga", 0.2173, 0.3717, 0.4034], ["Ga", 0.7956, 0.5838, 0.0977], ["Be", 0.9061, 0.4749, 0.5228], ["O", 0.1386, 0.2944, 0.1302], ["O", 0.3565, 0.2642, 0.0619], ["O", 0.6317, 0.7094, 0.4016], ["Ga", 0.7144, 0.74, 0.899], ["O", 0.9319, 0.5714, 0.1908], ["O", 0.1523, 0.2361, 0.9276], ["O", 0.1927, 0.0651, 0.0756], ["O", 0.4863, 0.1927, 0.3583], ["Be", 0.5015, 0.485, 0.5894], ["Be", 0.4168, 0.3845, 0.0127], ["Be", 0.3811, 0.0466, 0.6061], ["Be", 0.5652, 0.5142, 0.9915], ["O", 0.0824, 0.6199, 0.9856], ["O", 0.126, 0.7228, 0.7832], ["Ga", 0.8496, 0.4689, 0.7445], ["Be", 0.0633, 0.6185, 0.1316], ["O", 0.3648, 0.9271, 0.2666], ["Ga", 0.7707, 0.0089, 0.7778], ["O", 0.2516, 0.8652, 0.9993], ["Ga", 0.8468, 0.9356, 0.0234], ["Be", 0.0362, 0.1907, 0.3994], ["Ga", 0.2354, 0.0243, 0.2205], ["Be", 0.3463, 0.7627, 0.3328], ["O", 0.8525, 0.9865, 0.174], ["O", 0.4865, 0.3749, 0.5181], ["O", 0.3407, 0.7366, 0.7126], ["O", 0.1913, 0.666, 0.5788], ["Ga", 0.7423, 0.2644, 0.602], ["Be", 0.194, 0.1724, 0.5631], ["Be", 0.2319, 0.9833, 0.7213], ["Ga", 0.5756, 0.624, 0.2828], ["O", 0.1642, 0.0062, 0.8454], ["O", 0.722, 0.8372, 0.0231], ["O", 0.697, 0.2878, 0.447], ["Ga", 0.3187, 0.5251, 0.2376], ["Be", 0.6979, 0.3664, 0.9555], ["Ga", 0.1105, 0.7823, 0.9946], ["O", 0.6035, 0.2839, 0.1816], ["Be", 0.2943, 0.4286, 0.8151], ["O", 0.8452, 0.6382, 0.9532], ["Be", 0.8537, 0.1648, 0.9882], ["O", 0.1134, 0.9518, 0.3119], ["O", 0.5665, 0.7958, 0.648], ["Be", 0.9381, 0.0872, 0.186], ["Ga", 0.4017, 0.7846, 0.9794], ["O", 0.0835, 0.1253, 0.5027], ["O", 0.2437, 0.1174, 0.6731], ["O", 0.5469, 0.4888, 0.7133], ["O", 0.7541, 0.6044, 0.7157], ["O", 0.2613, 0.5361, 0.7396], ["Be", 0.6675, 0.8271, 0.3534], ["O", 0.3162, 0.6547, 0.9397], ["Be", 0.2403, 0.9939, 0.9631], ["O", 0.9641, 0.1528, 0.0711], ["O", 0.4876, 0.1299, 0.6035], ["Be", 0.0276, 0.9645, 0.8453], ["Be", 0.7607, 0.9453, 0.2664], ["O", 0.5962, 0.2753, 0.7049], ["O", 0.627, 0.8975, 0.24], ["O", 0.061, 0.756, 0.1478], ["Be", 0.874, 0.823, 0.4614], ["Ga", 0.2616, 0.1706, 0.8248], ["Ga", 0.0909, 0.59, 0.6979], ["O", 0.056, 0.3236, 0.3804], ["O", 0.8546, 0.5073, 0.4054], ["O", 0.2631, 0.1639, 0.2843], ["O", 0.2758, 0.4345, 0.9515], ["O", 0.4119, 0.8196, 0.4396], ["O", 0.198, 0.5594, 0.1407], ["O", 0.7493, 0.1162, 0.6487], ["Be", 0.2006, 0.777, 0.6689], ["O", 0.5372, 0.3905, 0.9257], ["Be", 0.6297, 0.8066, 0.1263], ["Be", 0.7378, 0.2949, 0.1333], ["Be", 0.2755, 0.2696, 0.1932], ["O", 0.3735, 0.0749, 0.917], ["Be", 0.3242, 0.6226, 0.635], ["O", 0.28, 0.2592, 0.5016]]}, "run_times": ["r²SCAN and HSE06 on the channel's crystal in our DFT code (4 atoms): 11 s on 16 vCPUs (Intel Xeon).", "melt, quench and vibrations of the glass with PET-MAD, 6 runs (142 atoms): 1,276 to 2,958 s each on 4 vCPUs (AMD EPYC, Intel Xeon).", "r²SCAN relaxation of the glass in our DFT code, 6 runs (142 atoms): 144 to 453 s each on 16 vCPUs (AMD EPYC).", "levels of the glass in our DFT code, once with HSE06 and twice with dielectric-dependent PBE0, 6 runs (142 atoms): 230 to 778 s each on 16 vCPUs (AMD EPYC, Intel Xeon).", "melt and quench of the insulator on the channel with PET-MAD, 10 runs (321 atoms): 664 to 4,198 s each on 16 vCPUs (AMD EPYC, Intel Xeon).", "r²SCAN relaxation of the stack in our DFT code, 10 runs (411 atoms): 294 to 459 s each on 16 vCPUs (AMD EPYC, Intel Xeon)."]}